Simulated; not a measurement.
{"material": "amorphous Si₅₀K₂₉P₂₁ oxide", "nominal_atomic_percent": {"K": 10.86, "O": 62.55, "P": 7.87, "Si": 18.73}, "how_its_cells_were_made": "The learned potential PET-MAD-S 1.6 cooled 6 melts of about 98 atoms (starting temperature 3200 to 4100 K) at 70 to 91 K/ps, with its pressure corrected to DFT's, to 45% of their starting temperature, and then to 300 K in a few ps. VASP, in r²SCAN+rVV10 without spin, then relaxed each glass's atoms and volume at 0 K. Springs kept the hot anions from pairing. So fast a quench leaves more disorder than a real glass has, and the composition may really crystallise or unmix.", "cell": "Number 1 of 6. One cell's values scatter about the glass's.", "atoms_in_the_cell": {"K": 10, "O": 61, "P": 8, "Si": 18}, "structure": {"method": "A learned potential's quench, last relaxed in r²SCAN+rVV10 by our DFT code.", "cubic_cell_side_angstrom": 11.49, "positions_angstrom": {"K": [[10.45, 9.16, 8.9], [6.07, 5.3, 5.29], [9.13, 7.96, 1.06], [11.33, 10.37, 2.13], [10.11, 1.99, 0.37], [2.87, 7.97, 5.16], [1.9, 2.01, 5.4], [10.42, 4.72, 3.09], [6.65, 0.19, 2.13], [8.36, 0.12, 7.63]], "O": [[8.39, 1.06, 4.55], [10.17, 6.26, 8.27], [2.15, 7.88, 0.71], [6.14, 8.5, 11.43], [5.88, 1.47, 4.57], [3.8, 4.16, 2.49], [10.21, 2.47, 5.65], [7.58, 3.44, 4.28], [0.95, 0.64, 0.59], [0.87, 6.96, 7.13], [3.03, 0.78, 10.62], [1.1, 2.43, 10.34], [6.74, 9.93, 3.89], [10.27, 2.17, 2.92], [2.64, 2.96, 8.56], [6.99, 11.17, 10.8], [11.3, 8.93, 11.44], [10.02, 7.44, 5.93], [8.92, 10.87, 0.94], [6.9, 6.02, 0.23], [11.02, 0.29, 4.58], [10.61, 10.62, 6.79], [10.44, 7.33, 3.23], [4.55, 4.0, 11.36], [3.54, 5.11, 4.86], [5.09, 2.5, 9.43], [4.54, 2.62, 6.79], [5.82, 1.89, 0.35], [9.9, 9.62, 4.57], [3.17, 11.05, 8.33], [6.51, 9.21, 8.73], [4.67, 4.75, 8.18], [8.58, 4.25, 0.84], [7.03, 2.09, 6.44], [0.35, 2.99, 7.64], [5.57, 7.75, 4.61], [4.56, 9.32, 6.93], [4.51, 6.76, 1.1], [1.52, 4.15, 3.58], [2.62, 6.36, 2.88], [3.23, 6.99, 8.1], [10.92, 4.95, 6.09], [5.69, 0.2, 7.42], [5.75, 7.02, 7.51], [0.89, 9.77, 5.11], [3.96, 0.33, 5.84], [2.6, 2.51, 0.82], [2.16, 9.81, 10.45], [9.4, 0.1, 10.03], [11.04, 4.15, 9.78], [1.62, 5.09, 8.91], [4.77, 10.23, 10.25], [8.05, 7.78, 4.23], [2.43, 5.22, 0.55], [1.2, 7.55, 9.71], [4.98, 6.59, 10.01], [8.29, 9.32, 10.45], [6.83, 3.81, 10.48], [7.11, 8.94, 6.21], [9.33, 3.83, 7.85], [8.61, 5.35, 10.04]], "P": [[2.81, 4.9, 3.58], [6.77, 8.65, 4.62], [7.78, 4.82, 11.25], [11.05, 10.39, 5.39], [7.3, 2.13, 4.9], [1.86, 1.51, 11.33], [8.56, 10.78, 10.97], [5.56, 2.91, 10.84]], "Si": [[9.82, 4.86, 9.04], [4.26, 10.9, 7.15], [10.55, 3.51, 6.79], [9.68, 8.0, 4.42], [4.64, 6.32, 8.46], [4.16, 3.22, 8.23], [2.9, 6.62, 1.28], [9.99, 1.54, 4.3], [5.37, 1.33, 6.2], [5.99, 8.63, 7.33], [3.32, 10.78, 9.93], [3.31, 3.93, 0.96], [10.86, 6.41, 6.8], [1.25, 8.57, 11.0], [1.07, 3.54, 9.04], [6.38, 9.7, 10.29], [1.7, 6.63, 8.51], [5.59, 7.01, 11.42]]}}, "density": {"method": "The volume that VASP's r²SCAN+rVV10 gave after the learned potential's quench.", "known_error": "It was 4% from the measured density (root mean square) in 45 oxide glasses and dense films.", "g_per_cm3": 2.32}, "thermal_conductivity": {"method": "Calculated by the harmonic theory of Allen and Feldman, in r²SCAN+rVV10 without spin, by our plane-wave PAW DFT code. That relaxed the cell's atoms again at its volume, to 0.003 eV/Å, and found its force constants by perturbation theory, at 500 eV and Γ. They were interpolated to 4×4×4 wavevectors, with the long-ranged forces of the Born charges. A mode's diffusivity sums its couplings to the others by the heat flux, and we gave that sum's delta function a Gaussian's standard deviation of 1.4 meV, which is four spacings of the lower half of the modes. The modes have Bose–Einstein statistics, and the structure is frozen at every temperature. Anharmonicity, the long free paths of sound waves, any electrons' heat and a film's interfaces are left out.", "known_error": "It usually reads low, and it failed its check on films. For about 55 bulk oxide glasses at room temperature, it gave a median 0.8 of the measured value, and 0.65 to 1.1 for eight in ten. About a quarter of those were measured as diffusivities, which we multiplied by our own heat capacities. For 19 oxide and nitride films the median was 0.8 too, but that range was 0.5 to 1.6, and it predicted the changes between one laboratory's films no better than assuming none. In–Zn and In–Ga–Zn oxides read 0.45 to 0.75, and no oxide of Hf or Zr could be checked. Other temperatures are nearly unchecked, and the cold values can be much lower still, as Si₃N₄'s was at 100 K.", "cautions": ["Some of these results are doubtful; see the notes after them."], "at_300_k_w_per_m_k": 0.525, "along_x_y_and_z_at_300_k_w_per_m_k": [0.547, 0.675, 0.354], "by_temperature_w_per_m_k": {"100 K": 0.317, "150 K": 0.398, "200 K": 0.453, "250 K": 0.494, "300 K": 0.525, "400 K": 0.569, "500 K": 0.598, "600 K": 0.617}, "notes_on_the_results": {"cautions": ["In this cell, some interpolated modes away from Γ are imaginary, and are left out."]}}, "dielectric_response": {"method": "Perturbation theory in r²SCAN+rVV10 by our DFT code, on a shifted 2×2×2 mesh, with the ions' part from the harmonic modes at Γ. One soft mode can dominate that part in a cell.", "known_error": "These weren't themselves checked against measurements. In 356 oxide cells both constants were a median 2% above those of a method in VASP, whose static constant erred by about 25% against measured oxides. That one was 1.6 to 1.8 times too high for five of nine films with much La or Zr, and only 0.4 to 0.6 of the four highest measured constants, those of Nb₂O₅, SrTa₂O₆, LaLuO₃ and a bismuth borate.", "electronic_dielectric_constant": 2.17, "static_dielectric_constant": 5.63, "mean_born_charges_e": {"K": 1.19, "O": -1.55, "P": 3.19, "Si": 3.16}}, "run_times": ["r²SCAN+rVV10 relaxation, perturbation theory with a field and Allen–Feldman sums in our DFT code (97 atoms): 527 s on 16 vCPUs (AMD EPYC)."]}